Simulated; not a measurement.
{"formula": "SiC", "space_group": "P3m1", "property": "electronic permittivity and Born charges", "method": {"name": "HSE06 perturbation theory, with the ions held, on the structure from r²SCAN", "program": "our DFT code", "known_error": "In our tests of HSE06 on 19 crystals without moments, the electronic permittivity was typically 2% from the measured one, and at worst 35% too low."}, "notes": ["Those differ slightly, which adds to the error of any difference between the runs, and can by itself fail a check.", "The indices and the reflectance, at normal incidence, hold well below the gap and above the vibrations, and the polarisability is by Clausius and Mossotti's relation. A single permittivity is a mean over directions, and the single index and the reflectance follow from the mean electronic permittivity. The principal indices are listed lowest first, and the birefringence is their spread.", "Tensors have x along a and y in the plane of a and b, and a Born tensor is that of the atom at its site's listed position, with a row for each direction of the field. An element's sites are numbered in the structure's order.", "The structure's stability wasn't tested in HSE06.", "The remaining notes are on the crystal's structure and ground state.", "The gap in r²SCAN is typically 20 to 30% too narrow, by our tests."], "caution": "Some of these results are doubtful; see the notes after them.", "structure": {"cell": {"a": 3.079, "c": 35.243}, "sites": [["Si", "1a", 0, 0, 0], ["Si", "1a", 0, 0, 0.143], ["Si", "1a", 0, 0, 0.3572], ["Si", "1a", 0, 0, 0.5714], ["Si", "1a", 0, 0, 0.7143], ["Si", "1b", "1/3", "2/3", 0.0715], ["Si", "1b", "1/3", "2/3", 0.2857], ["Si", "1b", "1/3", "2/3", 0.4286], ["Si", "1b", "1/3", "2/3", 0.6429], ["Si", "1b", "1/3", "2/3", 0.8572], ["Si", "1c", "2/3", "1/3", 0.2143], ["Si", "1c", "2/3", "1/3", 0.5], ["Si", "1c", "2/3", "1/3", 0.7857], ["Si", "1c", "2/3", "1/3", 0.9286], ["C", "1a", 0, 0, 0.0536], ["C", "1a", 0, 0, 0.1965], ["C", "1a", 0, 0, 0.4109], ["C", "1a", 0, 0, 0.6249], ["C", "1a", 0, 0, 0.7679], ["C", "1b", "1/3", "2/3", 0.1252], ["C", "1b", "1/3", "2/3", 0.3392], ["C", "1b", "1/3", "2/3", 0.4822], ["C", "1b", "1/3", "2/3", 0.6966], ["C", "1b", "1/3", "2/3", 0.9109], ["C", "1c", "2/3", "1/3", 0.2679], ["C", "1c", "2/3", "1/3", 0.5536], ["C", "1c", "2/3", "1/3", 0.8392], ["C", "1c", "2/3", "1/3", 0.9822]], "relaxed_in": "r²SCAN", "starting_structure": "a measured one from the Crystallography Open Database"}, "values": {"electronic_permittivity": 6.42, "refractive_index": 2.53, "principal_refractive_indices": [2.521, 2.521, 2.559], "birefringence": 0.038, "reflectance_below_the_gap": 0.188, "electronic_polarisability_Å3_per_formula_unit": 3.18, "electronic_permittivity_tensor": [[6.35, 0, 0], [0, 6.35, 0], [0, 0, 6.55]], "born_charges_e": [{"site": "Si1", "mean": 2.75, "tensor": [[2.73, 0, 0], [0, 2.73, 0], [0, 0, 2.78]]}, {"site": "Si2", "mean": 2.77, "tensor": [[2.71, 0, 0], [0, 2.71, 0], [0, 0, 2.88]]}, {"site": "Si3", "mean": 2.67, "tensor": [[2.7, 0, 0], [0, 2.7, 0], [0, 0, 2.62]]}, {"site": "Si4", "mean": 2.75, "tensor": [[2.73, 0, 0], [0, 2.73, 0], [0, 0, 2.79]]}, {"site": "Si5", "mean": 2.76, "tensor": [[2.71, 0, 0], [0, 2.71, 0], [0, 0, 2.88]]}, {"site": "Si6", "mean": 2.68, "tensor": [[2.7, 0, 0], [0, 2.7, 0], [0, 0, 2.62]]}, {"site": "Si7", "mean": 2.75, "tensor": [[2.73, 0, 0], [0, 2.73, 0], [0, 0, 2.79]]}, {"site": "Si8", "mean": 2.76, "tensor": [[2.71, 0, 0], [0, 2.71, 0], [0, 0, 2.88]]}, {"site": "Si9", "mean": 2.67, "tensor": [[2.7, 0, 0], [0, 2.7, 0], [0, 0, 2.62]]}, {"site": "Si10", "mean": 2.68, "tensor": [[2.7, 0, 0], [0, 2.7, 0], [0, 0, 2.62]]}, {"site": "Si11", "mean": 2.75, "tensor": [[2.73, 0, 0], [0, 2.73, 0], [0, 0, 2.78]]}, {"site": "Si12", "mean": 2.75, "tensor": [[2.73, 0, 0], [0, 2.73, 0], [0, 0, 2.78]]}, {"site": "Si13", "mean": 2.75, "tensor": [[2.73, 0, 0], [0, 2.73, 0], [0, 0, 2.78]]}, {"site": "Si14", "mean": 2.77, "tensor": [[2.71, 0, 0], [0, 2.71, 0], [0, 0, 2.88]]}, {"site": "C1", "mean": -2.74, "tensor": [[-2.7, 0, 0], [0, -2.7, 0], [0, 0, -2.81]]}, {"site": "C2", "mean": -2.73, "tensor": [[-2.71, 0, 0], [0, -2.71, 0], [0, 0, -2.76]]}, {"site": "C3", "mean": -2.72, "tensor": [[-2.73, 0, 0], [0, -2.73, 0], [0, 0, -2.71]]}, {"site": "C4", "mean": -2.74, "tensor": [[-2.7, 0, 0], [0, -2.7, 0], [0, 0, -2.81]]}, {"site": "C5", "mean": -2.73, "tensor": [[-2.71, 0, 0], [0, -2.71, 0], [0, 0, -2.76]]}, {"site": "C6", "mean": -2.72, "tensor": [[-2.73, 0, 0], [0, -2.73, 0], [0, 0, -2.72]]}, {"site": "C7", "mean": -2.74, "tensor": [[-2.7, 0, 0], [0, -2.7, 0], [0, 0, -2.81]]}, {"site": "C8", "mean": -2.73, "tensor": [[-2.71, 0, 0], [0, -2.71, 0], [0, 0, -2.76]]}, {"site": "C9", "mean": -2.72, "tensor": [[-2.73, 0, 0], [0, -2.73, 0], [0, 0, -2.72]]}, {"site": "C10", "mean": -2.72, "tensor": [[-2.73, 0, 0], [0, -2.73, 0], [0, 0, -2.72]]}, {"site": "C11", "mean": -2.74, "tensor": [[-2.72, 0, 0], [0, -2.72, 0], [0, 0, -2.79]]}, {"site": "C12", "mean": -2.74, "tensor": [[-2.72, 0, 0], [0, -2.72, 0], [0, 0, -2.79]]}, {"site": "C13", "mean": -2.74, "tensor": [[-2.7, 0, 0], [0, -2.7, 0], [0, 0, -2.81]]}, {"site": "C14", "mean": -2.73, "tensor": [[-2.71, 0, 0], [0, -2.71, 0], [0, 0, -2.76]]}]}, "measured": ["Measured on SiC (F-43m): electronic permittivity 6.52.", "Measured on SiC (α): electronic permittivity 6.7 (from n squared).", "Measured on SiC (phase not stated): electronic permittivity 6.52 (300 K).", "Measured on SiC (4H, P63mc): refractive index 2.6 (300 K, approximate, below the gap and above infrared absorption bands).", "Measured on SiC (phase not stated): refractive index 2.6 (at 1550 nm, approximate).", "Measured on SiC (phase not stated): refractive index 2.55.", "Measured on SiC (hexagonal (synthetic moissanite), P63mc): size of the birefringence 0.043 (single crystal, at 589 nm).", "Measured on SiC (6-layer polytype, P63mc): size of the birefringence 0.043 (at 589 nm, Thibault's sodium-light value).", "Measured on SiC (phase not stated): size of the birefringence 0.043 (visible)."], "ground_state": {"method": "r²SCAN", "program": "our DFT code", "energy_above_hull_meV_per_atom": 0, "magnetic_order": "none"}, "notes_on_the_results": {"notes": ["The field's k-mesh was a little too coarse. So HSE06's response is corrected by two thirds of the change that r²SCAN shows from that mesh to a converged one, since HSE06's electronic permittivity changed by about that share in our tests. Uncorrected, the mean electronic permittivity is 6.29.", "The remaining notes are on the crystal's structure and ground state.", "Another structure of this formula is level with the crystal within the error of its estimate. The estimate rests on a stored DFT result in VASP's r²SCAN, shifted by a fit to the scale of our DFT code's r²SCAN. Only the shift depends on a structure that a learned potential relaxed."]}, "run_times": {"this_property": ["Our DFT code, HSE06 single point (28 atoms, 25 k-points): 20 s on 16 vCPUs (AMD EPYC).", "Our DFT code, HSE06 DFPT permittivity and Born charges with their ground state (28 atoms, 25 k-points): 4.3 min on 32 vCPUs (AMD EPYC).", "Our DFT code, r²SCAN DFPT permittivity and Born charges with their ground state (28 atoms, 25 k-points): 22 s on 16 vCPUs (AMD EPYC).", "Our DFT code, r²SCAN DFPT permittivity and Born charges with their ground state (28 atoms, 64 k-points, further k-points of its own for the field's response): 38 s on 16 vCPUs (AMD EPYC).", "Together these used 2.7 vCPU-hours."]}}